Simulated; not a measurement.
{"formula": "MnO2", "space_group": "P4_2/m", "property": "infrared spectrum", "method": {"name": "r²SCAN+U (U = 1.7 eV on Mn), from the harmonic vibrations at Γ and the Born charges, with those charges from Berry phases, and with the electronic permittivity in HSE06", "program": "dft", "known_error": "In our tests of r²SCAN on 200 measured infrared and Raman lines of 41 crystals, half of the frequencies were within 1.6% and nine in ten within 7%, soft ones worst, but no intensity was compared with a measurement; none of those tests was on a magnet."}, "notes": ["In our tests HSE06's electronic permittivity was 5% below the measured one in MnO, and 7 to 25% below PBEsol+U's in four oxides.", "By symmetry, the optical modes are 8Ag + 8Bg + 4Eg, seen in Raman spectra alone; 4Au + 9Eu, seen in infrared spectra alone; and 5Bu, seen in neither.", "Only a few kinds of bond are examined in naming a mode's motion, so it may also stretch others.", "The lines are at their harmonic, transverse frequencies. Stability away from Γ wasn't calculated. Intensities are areas, averaged over directions and for a mole of the formula as it's written. A relative one has the largest as 100, and is null where symmetry forbids the line. Brackets give the direction of the field that is absorbed. Only the main shares of the kinetic energy are given.", "The remaining notes are on the crystal's structure and ground state.", "In our tests on oxides, the gap in r²SCAN with a U missed measured ones by 0.5 eV on average, and was about as often too wide as too narrow.", "r²SCAN+U can choose the wrong magnetic order, or give one to a crystal that really has none."], "caution": "Some of these results are doubtful; see the notes after them.", "values": {"infrared_active_lines": 13, "strongest_line_cm-1": 474, "its_intensity_km_per_mol": 845, "total_intensity_km_per_mol": 3350, "highest_polar_longitudinal_frequency_cm-1": 800, "lines": [{"frequency_cm-1": 116, "symmetry": "Eu (⊥ c)", "relative_intensity": 0, "raman_active": false, "kinetic_energy": "Mn 62%, O 38%"}, {"frequency_cm-1": 125, "symmetry": "Bu", "relative_intensity": null, "raman_active": false, "kinetic_energy": "Mn 68%, O 32%"}, {"frequency_cm-1": 128, "symmetry": "Ag", "relative_intensity": null, "raman_active": true, "kinetic_energy": "Mn 68%, O 32%"}, {"frequency_cm-1": 181, "symmetry": "Eg", "relative_intensity": null, "raman_active": true, "kinetic_energy": "Mn 73%, O 27%"}, {"frequency_cm-1": 190, "symmetry": "Bg", "relative_intensity": null, "raman_active": true, "kinetic_energy": "O 78%, Mn 22%"}, {"frequency_cm-1": 228, "symmetry": "Bg", "relative_intensity": null, "raman_active": true, "kinetic_energy": "Mn 69%, O 31%"}, {"frequency_cm-1": 239, "symmetry": "Au (∥ c)", "relative_intensity": 0, "raman_active": false, "kinetic_energy": "Mn 82%, O 18%"}, {"frequency_cm-1": 252, "symmetry": "Eu (⊥ c)", "relative_intensity": 1, "raman_active": false, "kinetic_energy": "Mn 66%, O 34%"}, {"frequency_cm-1": 266, "symmetry": "Bu", "relative_intensity": null, "raman_active": false, "kinetic_energy": "Mn 91%"}, {"frequency_cm-1": 308, "symmetry": "Ag", "relative_intensity": null, "raman_active": true, "kinetic_energy": "O 51%, Mn 49%"}, {"frequency_cm-1": 317, "symmetry": "Bg", "relative_intensity": null, "raman_active": true, "kinetic_energy": "O 58%, Mn 42%"}, {"frequency_cm-1": 323, "symmetry": "Eu (⊥ c)", "relative_intensity": 7, "raman_active": false, "kinetic_energy": "O 77%, Mn 23%"}, {"frequency_cm-1": 400, "symmetry": "Eu (⊥ c)", "relative_intensity": 24, "raman_active": false, "kinetic_energy": "Mn 72%, O 28%"}, {"frequency_cm-1": 408, "symmetry": "Ag", "relative_intensity": null, "raman_active": true, "kinetic_energy": "O 78%, Mn 22%"}, {"frequency_cm-1": 470, "symmetry": "Bu", "relative_intensity": null, "raman_active": false, "kinetic_energy": "O 68%, Mn 32%", "motion": "stretches Mn–O"}, {"frequency_cm-1": 472, "symmetry": "Eg", "relative_intensity": null, "raman_active": true, "kinetic_energy": "O 82%, Mn 18%", "motion": "stretches Mn–O"}, {"frequency_cm-1": 474, "symmetry": "Au (∥ c)", "relative_intensity": 100, "raman_active": false, "kinetic_energy": "O 72%, Mn 28%", "motion": "stretches Mn–O"}, {"frequency_cm-1": 497, "symmetry": "Au (∥ c)", "relative_intensity": 56, "raman_active": false, "kinetic_energy": "O 81%, Mn 19%", "motion": "stretches Mn–O"}, {"frequency_cm-1": 499, "symmetry": "Ag", "relative_intensity": null, "raman_active": true, "kinetic_energy": "O 79%, Mn 21%", "motion": "stretches Mn–O"}, {"frequency_cm-1": 501, "symmetry": "Bu", "relative_intensity": null, "raman_active": false, "kinetic_energy": "O 95%", "motion": "stretches Mn–O"}, {"frequency_cm-1": 525, "symmetry": "Eg", "relative_intensity": null, "raman_active": true, "kinetic_energy": "O 97%", "motion": "stretches Mn–O"}, {"frequency_cm-1": 526, "symmetry": "Eu (⊥ c)", "relative_intensity": 99, "raman_active": false, "kinetic_energy": "O 70%, Mn 30%", "motion": "stretches Mn–O"}, {"frequency_cm-1": 533, "symmetry": "Bg", "relative_intensity": null, "raman_active": true, "kinetic_energy": "O 76%, Mn 24%", "motion": "stretches Mn–O"}, {"frequency_cm-1": 535, "symmetry": "Au (∥ c)", "relative_intensity": 24, "raman_active": false, "kinetic_energy": "O 92%", "motion": "stretches Mn–O"}, {"frequency_cm-1": 544, "symmetry": "Eg", "relative_intensity": null, "raman_active": true, "kinetic_energy": "O 95%", "motion": "stretches Mn–O"}, {"frequency_cm-1": 545, "symmetry": "Ag", "relative_intensity": null, "raman_active": true, "kinetic_energy": "O 96%"}, {"frequency_cm-1": 547, "symmetry": "Eu (⊥ c)", "relative_intensity": 52, "raman_active": false, "kinetic_energy": "O 83%, Mn 17%", "motion": "stretches Mn–O"}, {"frequency_cm-1": 548, "symmetry": "Bu", "relative_intensity": null, "raman_active": false, "kinetic_energy": "O 97%", "motion": "stretches Mn–O"}, {"frequency_cm-1": 553, "symmetry": "Bg", "relative_intensity": null, "raman_active": true, "kinetic_energy": "O 89%"}, {"frequency_cm-1": 592, "symmetry": "Bg", "relative_intensity": null, "raman_active": true, "kinetic_energy": "O 93%"}, {"frequency_cm-1": 596, "symmetry": "Ag", "relative_intensity": null, "raman_active": true, "kinetic_energy": "O 96%"}, {"frequency_cm-1": 608, "symmetry": "Eu (⊥ c)", "relative_intensity": 6, "raman_active": false, "kinetic_energy": "O 78%, Mn 22%", "motion": "stretches Mn–O"}, {"frequency_cm-1": 618, "symmetry": "Eu (⊥ c)", "relative_intensity": 8, "raman_active": false, "kinetic_energy": "O 70%, Mn 30%", "motion": "stretches Mn–O"}, {"frequency_cm-1": 639, "symmetry": "Bg", "relative_intensity": null, "raman_active": true, "kinetic_energy": "O 88%", "motion": "stretches Mn–O"}, {"frequency_cm-1": 655, "symmetry": "Ag", "relative_intensity": null, "raman_active": true, "kinetic_energy": "O 79%, Mn 21%", "motion": "stretches Mn–O"}, {"frequency_cm-1": 683, "symmetry": "Ag", "relative_intensity": null, "raman_active": true, "kinetic_energy": "O 89%", "motion": "stretches Mn–O"}, {"frequency_cm-1": 762, "symmetry": "Eu (⊥ c)", "relative_intensity": 20, "raman_active": false, "kinetic_energy": "O 86%", "motion": "stretches Mn–O"}, {"frequency_cm-1": 800, "symmetry": "Bg", "relative_intensity": null, "raman_active": true, "kinetic_energy": "O 88%", "motion": "stretches Mn–O"}]}, "structure": {"cell": {"a": 9.344, "c": 2.864}, "sites": [["Mn", "2c", 0, 0.5, 0], ["Mn", "4j", 0.2341, 0.0175, 0], ["O", "4j", 0.0842, 0.1525, 0], ["O", "4j", 0.1121, 0.6703, 0], ["O", "4j", 0.4049, 0.9051, 0]], "relaxed_in": "r²SCAN+U (U = 1.7 eV on Mn)", "starting_structure": "a calculated one from the Materials Project"}, "ground_state": {"method": "r²SCAN+U", "program": "dft", "energy_above_hull_meV_per_atom": 27, "magnetic_order": "antiferromagnetic"}, "notes_on_the_results": {"notes": ["The second strongest line, at 526 cm⁻¹, is 99% as strong as the strongest, so a small error could make them change places.", "The Born charges, as means over directions and each element's atoms, are 4.29 for Mn and −2.15 for O. A line's dipole needn't follow from the mean Born charges, since their principal values run from 0.45 to 5.72 for Mn and from −3.90 to −0.42 for O.", "The remaining notes are on the crystal's structure and ground state.", "The crystal lies 27 meV per atom above another structure of this formula, a measured one (COD 1514234) in space group P4_2/mnm."]}, "run_times": {"this_property": ["r²SCAN+U finite-difference Γ-point phonons with their ground state (18 atoms, 56 k-points, spin-polarised): 8.9 min on 16 vCPUs (Intel Xeon).", "r²SCAN+U single point with Berry-phase polarisation, 19 runs (18 atoms, 90 k-points, spin-polarised): 10 to 91 s each on 16 vCPUs, summing to 10 min.", "HSE06 single point (18 atoms, 16 k-points, spin-polarised): 51 s on 16 vCPUs (Intel Xeon).", "HSE06 DFPT permittivity and Born charges with their ground state (18 atoms, 16 k-points, further k-points of its own for the field's response, spin-polarised): 10 min on 32 vCPUs (Intel Xeon).", "Together these used 11 vCPU-hours."]}}